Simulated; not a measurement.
{"series": "Core levels after adsorption of TaF5 on the metals, nitrides and oxides that meet in selective deposition", "what_changes": "the surface", "about": "These values are gathered from the members' own records, and the series may have further members that aren't given here. A pair of members is compared in the methods that have both. The methods disagree on it if two put it in opposite orders, each by more than any stated margin, and it's otherwise too close to tell if one is within that margin. Signs are counted likewise. A percentage is null where the mean size is within the margin. Agreement between methods doesn't show that they're right.", "quantities": [{"quantity": "Ta 4f7/2 binding energy from the Fermi level, in eV", "methods_and_checks": ["Plane-wave PAW DFT in VASP 6.6.1, as the difference of total energies with and without a core hole, corrected on a surface for the hole's periodic images. Each functional takes the same structure, which r²SCAN+rVV10 in our DFT code relaxed, mostly from a learned potential's proposal. Each element's binding energies are tied to one measured line, so the functionals' agreement on their size shows little, and it's their changes between members that test them. The runs have a frozen core, and on our test molecules r²SCAN's 2p shifts of Al, Si, P and S were on average 6 to 7% larger than all-electron PySCF's, by up to 0.6 eV, and some metals' were off by as large a share or more. A small shift whose initial- and final-state parts nearly cancel can be off by a larger one. A member with unlike atoms of an element gives the sort that its note names. Unless the quantity names an element, that atom can be of another element from one member to the next, as the one that binds comes first. Outside metals each face has its own zero, its vacuum level, so a change of binding energy between faces includes that of their potentials, and spectra wouldn't show it as it stands. Members can differ in their site and coverage, and their own records have the known errors."], "members": [{"member": "bare Cu(111)", "note": "4f7/2 of Ta in TaF5, bonded to 5 F, and to Cu of the surface; its sort is unchecked against measurements", "r²SCAN": 26.85, "RPBE": 26.45, "PBEsol": 26.33}, {"member": "bare Ru(0001)", "note": "4f7/2 of Ta in TaF5, bonded to 5 F, and to Ru of the surface; its sort is unchecked against measurements", "r²SCAN": 25.76, "RPBE": 25.47, "PBEsol": 25.37}, {"member": "Ru(0001), with a quarter layer of O in hcp hollows (2×2)", "note": "4f7/2 of Ta in TaF5, bonded to 5 F, and to O of the surface; its sort is unchecked against measurements", "r²SCAN": 26.6, "RPBE": 26.19, "PBEsol": 26.03}, {"member": "bare Mo(110)", "note": "4f7/2 of Ta in TaF5, bonded to 5 F, and to Mo of the surface; its own record has a doubt; its sort is unchecked against measurements", "r²SCAN": 24.85, "RPBE": 24.65, "PBEsol": 24.58}, {"member": "bare TiN(100)", "note": "4f7/2 of Ta in TaF5, bonded to 5 F, and to N of the surface; its sort is unchecked against measurements", "r²SCAN": 25.75, "RPBE": 25.46, "PBEsol": 25.37}], "agreement": {"margin": 0.1, "all methods": {"on_each_member's_sign": {"agree": 5, "disagree": 0}, "on_each_pair's_order": {"agree": 9, "disagree": 0, "too_close_to_tell": 1}}, "RPBE against r²SCAN": {"on_each_member's_sign": {"agree": 5, "disagree": 0}, "on_each_pair's_order": {"agree": 9, "disagree": 0, "too_close_to_tell": 1}, "mean_difference": -0.318, "mean_absolute_difference_as_percent_of_the_mean_size": 1.2, "mean_absolute_difference_in_changes_between_members_as_percent_of_their_mean_size": 10.9}, "PBEsol against r²SCAN": {"on_each_member's_sign": {"agree": 5, "disagree": 0}, "on_each_pair's_order": {"agree": 9, "disagree": 0, "too_close_to_tell": 1}, "mean_difference": -0.426, "mean_absolute_difference_as_percent_of_the_mean_size": 1.6, "mean_absolute_difference_in_changes_between_members_as_percent_of_their_mean_size": 15.3}}}, {"quantity": "shift from free TaF5's Ta bonded to 5 F, in eV", "methods_and_checks": ["Plane-wave PAW DFT in VASP 6.6.1, as the difference of total energies with and without a core hole, corrected on a surface for the hole's periodic images. Each functional takes the same structure, which r²SCAN+rVV10 in our DFT code relaxed, mostly from a learned potential's proposal. Each element's binding energies are tied to one measured line, so the functionals' agreement on their size shows little, and it's their changes between members that test them. The runs have a frozen core, and on our test molecules r²SCAN's 2p shifts of Al, Si, P and S were on average 6 to 7% larger than all-electron PySCF's, by up to 0.6 eV, and some metals' were off by as large a share or more. A small shift whose initial- and final-state parts nearly cancel can be off by a larger one. A member with unlike atoms of an element gives the sort that its note names. Unless the quantity names an element, that atom can be of another element from one member to the next, as the one that binds comes first. Outside metals each face has its own zero, its vacuum level, so a change of binding energy between faces includes that of their potentials, and spectra wouldn't show it as it stands. Members can differ in their site and coverage, and their own records have the known errors."], "members": [{"member": "bare Cu(111)", "note": "4f7/2 of Ta in TaF5, bonded to 5 F, and to Cu of the surface; counted from free TaF5's Ta bonded to 5 F; its sort is unchecked against measurements", "r²SCAN": -4.28, "RPBE": -4.27, "PBEsol": -4.08}, {"member": "bare Ru(0001)", "note": "4f7/2 of Ta in TaF5, bonded to 5 F, and to Ru of the surface; counted from free TaF5's Ta bonded to 5 F; its sort is unchecked against measurements", "r²SCAN": -5.17, "RPBE": -4.99, "PBEsol": -4.79}, {"member": "Ru(0001), with a quarter layer of O in hcp hollows (2×2)", "note": "4f7/2 of Ta in TaF5, bonded to 5 F, and to O of the surface; counted from free TaF5's Ta bonded to 5 F; its sort is unchecked against measurements", "r²SCAN": -4.17, "RPBE": -4.12, "PBEsol": -4.0}, {"member": "bare Mo(110)", "note": "4f7/2 of Ta in TaF5, bonded to 5 F, and to Mo of the surface; counted from free TaF5's Ta bonded to 5 F; its own record has a doubt; its sort is unchecked against measurements", "r²SCAN": -6.5, "RPBE": -6.24, "PBEsol": -6.01}, {"member": "bare TiN(100)", "note": "4f7/2 of Ta in TaF5, bonded to 5 F, and to N of the surface; counted from free TaF5's Ta bonded to 5 F; its sort is unchecked against measurements", "r²SCAN": -7.52, "RPBE": -7.24, "PBEsol": -7.06}, {"member": "Si(100)-(2×1), with one H on each dimer atom", "note": "4f7/2 of Ta in TaF5, bonded to 5 F and H; counted from free TaF5's Ta bonded to 5 F; its own record has a doubt; its sort is unchecked against measurements. Its energy was slow to settle, probably as electrons drifted into a level that the hole pulls down, so every functional's value may include some or all of that transfer. Its values, but for PBEsol's, are from a second start, which stops sooner, with less transfer of electrons, and where a transfer is real the first may be the better.", "HSE06": -2.86, "PBEsol": -2.82}, {"member": "hydroxylated α-Al₂O₃(0001), with 15.3 bridging OH per nm²", "note": "4f7/2 of Ta in TaF5, bonded to 5 F, and to O of the surface; counted from free TaF5's Ta bonded to 5 F; its own record has a doubt; its sort is unchecked against measurements. Its energy was slow to settle, probably as electrons drifted into a level that the hole pulls down, so every functional's value may include some or all of that transfer. Its values, but for PBEsol's, are from a second start, which stops sooner, with less transfer of electrons, and where a transfer is real the first may be the better.", "r²SCAN": -3.23, "HSE06": -3.16, "PBEsol": -3.34}, {"member": "hydroxylated monoclinic HfO₂(-111), with 2.3 terminal OH and 2.3 bridging OH per nm²", "note": "4f7/2 of Ta in TaF5, bonded to 5 F, and to 2 O of the surface; counted from free TaF5's Ta bonded to 5 F; its own record has a doubt; its sort is unchecked against measurements", "r²SCAN": -3.17, "HSE06": -3.18, "PBEsol": -3.18}, {"member": "amorphous SiO₂ with 4.1 OH per nm²", "note": "4f7/2 of Ta in TaF5, bonded to 5 F, and to O of the surface; counted from free TaF5's Ta bonded to 5 F; its sort is unchecked against measurements", "r²SCAN": -1.41, "HSE06": -1.4, "PBEsol": -1.48}, {"member": "α-cristobalite SiO₂(101) with 4.9 single silanols per nm²", "note": "4f7/2 of Ta in TaF5, bonded to 5 F, and to O of the surface; counted from free TaF5's Ta bonded to 5 F; its own record has a doubt; its sort is unchecked against measurements. Its energy was slow to settle, probably as electrons drifted into a level that the hole pulls down, so every functional's value may include some or all of that transfer.", "r²SCAN": -1.32, "HSE06": -1.3, "PBEsol": -1.39}, {"member": "α-cristobalite SiO₂(101) with 2.4 OSiMe₃ and 2.4 OH per nm²", "note": "4f7/2 of Ta in TaF5, bonded to 5 F, and to O of the surface; counted from free TaF5's Ta bonded to 5 F; its own record has a doubt; its sort is unchecked against measurements. Its energy was slow to settle, probably as electrons drifted into a level that the hole pulls down, so every functional's value may include some or all of that transfer.", "r²SCAN": -2.26, "HSE06": -2.18, "PBEsol": -2.29}]}, {"quantity": "F 1s binding energy from the Fermi level, in eV", "methods_and_checks": ["Plane-wave PAW DFT in VASP 6.6.1, as the difference of total energies with and without a core hole, corrected on a surface for the hole's periodic images. Each functional takes the same structure, which r²SCAN+rVV10 in our DFT code relaxed, mostly from a learned potential's proposal. Each element's binding energies are tied to one measured line, so the functionals' agreement on their size shows little, and it's their changes between members that test them. The runs have a frozen core, and on our test molecules r²SCAN's 2p shifts of Al, Si, P and S were on average 6 to 7% larger than all-electron PySCF's, by up to 0.6 eV, and some metals' were off by as large a share or more. A small shift whose initial- and final-state parts nearly cancel can be off by a larger one. A member with unlike atoms of an element gives the sort that its note names. Unless the quantity names an element, that atom can be of another element from one member to the next, as the one that binds comes first. Outside metals each face has its own zero, its vacuum level, so a change of binding energy between faces includes that of their potentials, and spectra wouldn't show it as it stands. Members can differ in their site and coverage, and their own records have the known errors."], "members": [{"member": "bare Cu(111)", "note": "1s of F in TaF5, bonded to Ta; the mean of 4 at 684.82 and 1 at 685.66 in r²SCAN; its own record has a doubt; its sort is unchecked against measurements", "r²SCAN": 684.99, "RPBE": 684.94, "PBEsol": 684.94}, {"member": "bare Ru(0001)", "note": "1s of F in TaF5, bonded to Ta, and to Ru of the surface; its sort is unchecked against measurements", "r²SCAN": 684.44, "RPBE": 684.37, "PBEsol": 684.45}, {"member": "Ru(0001), with a quarter layer of O in hcp hollows (2×2)", "note": "1s of F in TaF5, bonded to Ta, and to Ru of the surface; its sort is unchecked against measurements", "r²SCAN": 684.57, "RPBE": 684.45, "PBEsol": 684.51}, {"member": "bare Mo(110)", "note": "1s of F in TaF5, bonded to Ta, and to 2 Mo of the surface; its own record has a doubt; its sort is unchecked against measurements", "r²SCAN": 684.45, "RPBE": 684.39, "PBEsol": 684.52}, {"member": "bare TiN(100)", "note": "1s of F in TaF5, bonded to Ta, and to Ti of the surface; its sort is unchecked against measurements", "r²SCAN": 685.91, "RPBE": 685.75, "PBEsol": 685.8}], "agreement": {"margin": 0.1, "all methods": {"on_each_member's_sign": {"agree": 5, "disagree": 0}, "on_each_pair's_order": {"agree": 7, "disagree": 0, "too_close_to_tell": 3}}, "RPBE against r²SCAN": {"on_each_member's_sign": {"agree": 5, "disagree": 0}, "on_each_pair's_order": {"agree": 7, "disagree": 0, "too_close_to_tell": 3}, "mean_difference": -0.092, "mean_absolute_difference_as_percent_of_the_mean_size": 0.0, "mean_absolute_difference_in_changes_between_members_as_percent_of_their_mean_size": 8.0}, "PBEsol against r²SCAN": {"on_each_member's_sign": {"agree": 5, "disagree": 0}, "on_each_pair's_order": {"agree": 7, "disagree": 0, "too_close_to_tell": 3}, "mean_difference": -0.028, "mean_absolute_difference_as_percent_of_the_mean_size": 0.0, "mean_absolute_difference_in_changes_between_members_as_percent_of_their_mean_size": 12.4}}}, {"quantity": "shift from free TaF5's F bonded to Ta, in eV", "methods_and_checks": ["Plane-wave PAW DFT in VASP 6.6.1, as the difference of total energies with and without a core hole, corrected on a surface for the hole's periodic images. Each functional takes the same structure, which r²SCAN+rVV10 in our DFT code relaxed, mostly from a learned potential's proposal. Each element's binding energies are tied to one measured line, so the functionals' agreement on their size shows little, and it's their changes between members that test them. The runs have a frozen core, and on our test molecules r²SCAN's 2p shifts of Al, Si, P and S were on average 6 to 7% larger than all-electron PySCF's, by up to 0.6 eV, and some metals' were off by as large a share or more. A small shift whose initial- and final-state parts nearly cancel can be off by a larger one. A member with unlike atoms of an element gives the sort that its note names. Unless the quantity names an element, that atom can be of another element from one member to the next, as the one that binds comes first. Outside metals each face has its own zero, its vacuum level, so a change of binding energy between faces includes that of their potentials, and spectra wouldn't show it as it stands. Members can differ in their site and coverage, and their own records have the known errors."], "members": [{"member": "bare Cu(111)", "note": "1s of F in TaF5, bonded to Ta; the mean of 4 at -3.43 and 1 at -2.58 in r²SCAN; counted from free TaF5's F bonded to Ta (the mean of 5 such atoms, at 693.10 eV in r²SCAN, which lie from 692.56 to 693.46); its own record has a doubt; its sort is unchecked against measurements", "r²SCAN": -3.26, "RPBE": -3.33, "PBEsol": -3.22}, {"member": "bare Ru(0001)", "note": "1s of F in TaF5, bonded to Ta, and to Ru of the surface; counted from free TaF5's F bonded to Ta (the mean of 5 such atoms, at 693.10 eV in r²SCAN, which lie from 692.56 to 693.46); its sort is unchecked against measurements", "r²SCAN": -3.62, "RPBE": -3.65, "PBEsol": -3.46}, {"member": "Ru(0001), with a quarter layer of O in hcp hollows (2×2)", "note": "1s of F in TaF5, bonded to Ta, and to Ru of the surface; counted from free TaF5's F bonded to Ta (the mean of 5 such atoms, at 693.10 eV in r²SCAN, which lie from 692.56 to 693.46); its sort is unchecked against measurements", "r²SCAN": -3.32, "RPBE": -3.4, "PBEsol": -3.26}, {"member": "bare Mo(110)", "note": "1s of F in TaF5, bonded to Ta, and to 2 Mo of the surface; counted from free TaF5's F bonded to Ta (the mean of 5 such atoms, at 693.10 eV in r²SCAN, which lie from 692.56 to 693.46); its own record has a doubt; its sort is unchecked against measurements", "r²SCAN": -4.02, "RPBE": -4.04, "PBEsol": -3.82}, {"member": "bare TiN(100)", "note": "1s of F in TaF5, bonded to Ta, and to Ti of the surface; counted from free TaF5's F bonded to Ta (the mean of 5 such atoms, at 693.10 eV in r²SCAN, which lie from 692.56 to 693.46); its sort is unchecked against measurements", "r²SCAN": -4.48, "RPBE": -4.5, "PBEsol": -4.38}, {"member": "Si(100)-(2×1), with one H on each dimer atom", "note": "1s of F in TaF5, bonded to Ta; the mean of 4 at -2.50 and 1 at -1.63 in r²SCAN; counted from free TaF5's F bonded to Ta (the mean of 5 such atoms, at 693.10 eV in r²SCAN, which lie from 692.56 to 693.46); its own record has a doubt; its sort is unchecked against measurements. At least one line's energy was slow to settle, probably as electrons drifted into a level that the hole pulls down, so every functional's value may include some or all of that transfer.", "r²SCAN": -2.32, "HSE06": -2.34, "PBEsol": -2.38}, {"member": "β-Si₃N₄(0001) with 6.0 NH₂ and 6.0 NH per nm²", "note": "1s of F in TaF5, bonded to Ta; counted from free TaF5's F bonded to Ta (the mean of 5 such atoms, at 693.10 eV in r²SCAN, which lie from 692.56 to 693.46); its sort is unchecked against measurements", "r²SCAN": -3.47, "HSE06": -3.5, "PBEsol": -3.49}, {"member": "hydroxylated α-Al₂O₃(0001), with 15.3 bridging OH per nm²", "note": "1s of F in TaF5, bonded to Ta; counted from free TaF5's F bonded to Ta (the mean of 5 such atoms, at 693.10 eV in r²SCAN, which lie from 692.56 to 693.46); its sort is unchecked against measurements", "r²SCAN": -2.88, "HSE06": -2.93, "PBEsol": -2.91}, {"member": "hydroxylated monoclinic HfO₂(-111), with 2.3 terminal OH and 2.3 bridging OH per nm²", "note": "1s of F in TaF5, bonded to Ta, and to Hf of the surface; the mean of 1 at -3.01 and 1 at -2.30 in r²SCAN; counted from free TaF5's F bonded to Ta (the mean of 5 such atoms, at 693.10 eV in r²SCAN, which lie from 692.56 to 693.46); its own record has a doubt; its sort is unchecked against measurements", "r²SCAN": -2.66, "HSE06": -2.69, "PBEsol": -2.69}, {"member": "amorphous SiO₂ with 4.1 OH per nm²", "note": "1s of F in TaF5, bonded to Ta; the mean of 4 at -1.61 and 1 at -1.02 in r²SCAN; counted from free TaF5's F bonded to Ta (the mean of 5 such atoms, at 693.10 eV in r²SCAN, which lie from 692.56 to 693.46); its sort is unchecked against measurements", "r²SCAN": -1.5, "HSE06": -1.51, "PBEsol": -1.53}, {"member": "α-cristobalite SiO₂(101) with 4.9 single silanols per nm²", "note": "1s of F in TaF5, bonded to Ta; the mean of 4 at -1.50 and 1 at -0.79 in r²SCAN; counted from free TaF5's F bonded to Ta (the mean of 5 such atoms, at 693.10 eV in r²SCAN, which lie from 692.56 to 693.46); its sort is unchecked against measurements", "r²SCAN": -1.36, "HSE06": -1.38, "PBEsol": -1.4}, {"member": "α-cristobalite SiO₂(101) with 2.4 OSiMe₃ and 2.4 OH per nm²", "note": "1s of F in TaF5, bonded to Ta; the mean of 4 at -2.46 and 1 at -1.58 in r²SCAN; counted from free TaF5's F bonded to Ta (the mean of 5 such atoms, at 693.10 eV in r²SCAN, which lie from 692.56 to 693.46); its sort is unchecked against measurements", "r²SCAN": -2.28, "HSE06": -2.32, "PBEsol": -2.34}], "agreement": {"margin": 0.1, "all methods": {"on_each_member's_sign": {"agree": 12, "disagree": 0}, "on_each_pair's_order": {"agree": 63, "disagree": 0, "too_close_to_tell": 3}}, "PBEsol against r²SCAN": {"on_each_member's_sign": {"agree": 12, "disagree": 0}, "on_each_pair's_order": {"agree": 63, "disagree": 0, "too_close_to_tell": 3}, "mean_difference": 0.0242, "mean_absolute_difference_as_percent_of_the_mean_size": 2.4, "mean_absolute_difference_in_changes_between_members_as_percent_of_their_mean_size": 8.7}, "HSE06 against r²SCAN": {"on_each_member's_sign": {"agree": 7, "disagree": 0}, "on_each_pair's_order": {"agree": 20, "disagree": 0, "too_close_to_tell": 1}, "mean_difference": -0.0286, "mean_absolute_difference_as_percent_of_the_mean_size": 1.2, "mean_absolute_difference_in_changes_between_members_as_percent_of_their_mean_size": 1.8}, "RPBE against r²SCAN": {"on_each_member's_sign": {"agree": 5, "disagree": 0}, "on_each_pair's_order": {"agree": 9, "disagree": 0, "too_close_to_tell": 1}, "mean_difference": -0.044, "mean_absolute_difference_as_percent_of_the_mean_size": 1.2, "mean_absolute_difference_in_changes_between_members_as_percent_of_their_mean_size": 5.4}}}, {"quantity": "shift from the substrate's own line, of a surface atom that the species has changed, in eV", "methods_and_checks": ["Plane-wave PAW DFT in VASP 6.6.1, as the difference of total energies with and without a core hole, corrected on a surface for the hole's periodic images. Each functional takes the same structure, which r²SCAN+rVV10 in our DFT code relaxed, mostly from a learned potential's proposal. Each element's binding energies are tied to one measured line, so the functionals' agreement on their size shows little, and it's their changes between members that test them. The runs have a frozen core, and on our test molecules r²SCAN's 2p shifts of Al, Si, P and S were on average 6 to 7% larger than all-electron PySCF's, by up to 0.6 eV, and some metals' were off by as large a share or more. A small shift whose initial- and final-state parts nearly cancel can be off by a larger one. A member with unlike atoms of an element gives the sort that its note names. Unless the quantity names an element, that atom can be of another element from one member to the next, as the one that binds comes first. Outside metals each face has its own zero, its vacuum level, so a change of binding energy between faces includes that of their potentials, and spectra wouldn't show it as it stands. Members can differ in their site and coverage, and their own records have the known errors."], "members": [{"member": "bare Cu(111)", "note": "2p3/2 of surface Cu bonded to 9 Cu, and to Ta of the species; its sort is unchecked against measurements", "r²SCAN": -0.02, "RPBE": -0.03, "PBEsol": -0.04}, {"member": "bare Ru(0001)", "note": "3d5/2 of surface Ru bonded to 9 Ru, and to F of the species; its sort is unchecked against measurements", "r²SCAN": -0.19, "RPBE": -0.2, "PBEsol": -0.16}, {"member": "Ru(0001), with a quarter layer of O in hcp hollows (2×2)", "note": "3d5/2 of surface Ru bonded to 9 Ru, and to F of the species; its sort is unchecked against measurements", "r²SCAN": -0.3, "RPBE": -0.29, "PBEsol": -0.25}, {"member": "bare Mo(110)", "note": "3d5/2 of surface Mo bonded to 10 Mo, and to F of the species; its own record has a doubt; its sort is unchecked against measurements", "r²SCAN": -0.06, "RPBE": -0.08, "PBEsol": -0.07}, {"member": "bare TiN(100)", "note": "2p3/2 of surface Ti bonded to 5 N, and to F of the species; its sort is unchecked against measurements", "r²SCAN": 0.11, "RPBE": 0.09, "PBEsol": 0.09}, {"member": "β-Si₃N₄(0001) with 6.0 NH₂ and 6.0 NH per nm²", "note": "1s of surface N bonded to 2 H and Si, and to Ta of the species; its sort is unchecked against measurements", "r²SCAN": 2.51, "HSE06": 2.6, "PBEsol": 2.32}, {"member": "hydroxylated α-Al₂O₃(0001), with 15.3 bridging OH per nm²", "note": "1s of surface O bonded to H and Al, and to Ta of the species; its sort is unchecked against measurements", "r²SCAN": 2.24, "HSE06": 2.32, "PBEsol": 2.08}, {"member": "hydroxylated monoclinic HfO₂(-111), with 2.3 terminal OH and 2.3 bridging OH per nm²", "note": "4f7/2 of surface Hf bonded to 6 O, and to F of the species; its own record has a doubt; its sort is unchecked against measurements", "r²SCAN": 0.4, "HSE06": 0.43, "PBEsol": 0.37}, {"member": "amorphous SiO₂ with 4.1 OH per nm²", "note": "1s of surface O bonded to H and Si, and to Ta of the species; its sort is unchecked against measurements", "r²SCAN": 0.98, "HSE06": 1.06, "PBEsol": 0.96}, {"member": "α-cristobalite SiO₂(101) with 4.9 single silanols per nm²", "note": "1s of surface O bonded to H and Si, and to Ta of the species; its sort is unchecked against measurements", "r²SCAN": 1.8, "HSE06": 1.87, "PBEsol": 1.71}, {"member": "α-cristobalite SiO₂(101) with 2.4 OSiMe₃ and 2.4 OH per nm²", "note": "1s of surface O bonded to H and Si, and to Ta of the species; its sort is unchecked against measurements", "r²SCAN": 2.02, "HSE06": 2.08, "PBEsol": 1.91}], "agreement": {"margin": 0.1, "all methods": {"on_each_member's_sign": {"agree": 8, "disagree": 0, "too_close_to_tell": 3}, "on_each_pair's_order": {"agree": 52, "disagree": 0, "too_close_to_tell": 3}}, "PBEsol against r²SCAN": {"on_each_member's_sign": {"agree": 8, "disagree": 0, "too_close_to_tell": 3}, "on_each_pair's_order": {"agree": 52, "disagree": 0, "too_close_to_tell": 3}, "mean_difference": -0.0518, "mean_absolute_difference_as_percent_of_the_mean_size": 6.9, "mean_absolute_difference_in_changes_between_members_as_percent_of_their_mean_size": 7.0}, "HSE06 against r²SCAN": {"on_each_member's_sign": {"agree": 6, "disagree": 0}, "on_each_pair's_order": {"agree": 15, "disagree": 0}, "mean_difference": 0.0683, "mean_absolute_difference_as_percent_of_the_mean_size": 4.1, "mean_absolute_difference_in_changes_between_members_as_percent_of_their_mean_size": 2.5}, "RPBE against r²SCAN": {"on_each_member's_sign": {"agree": 2, "disagree": 0, "too_close_to_tell": 3}, "on_each_pair's_order": {"agree": 8, "disagree": 0, "too_close_to_tell": 2}, "mean_difference": -0.01, "mean_absolute_difference_as_percent_of_the_mean_size": 10.3, "mean_absolute_difference_in_changes_between_members_as_percent_of_their_mean_size": 7.1}}}, {"quantity": "Ta 4f7/2 binding energy from the clean face's vacuum level, in eV", "methods_and_checks": ["Plane-wave PAW DFT in VASP 6.6.1, as the difference of total energies with and without a core hole, corrected on a surface for the hole's periodic images. Each functional takes the same structure, which r²SCAN+rVV10 in our DFT code relaxed, mostly from a learned potential's proposal. Each element's binding energies are tied to one measured line, so the functionals' agreement on their size shows little, and it's their changes between members that test them. The runs have a frozen core, and on our test molecules r²SCAN's 2p shifts of Al, Si, P and S were on average 6 to 7% larger than all-electron PySCF's, by up to 0.6 eV, and some metals' were off by as large a share or more. A small shift whose initial- and final-state parts nearly cancel can be off by a larger one. A member with unlike atoms of an element gives the sort that its note names. Unless the quantity names an element, that atom can be of another element from one member to the next, as the one that binds comes first. Outside metals each face has its own zero, its vacuum level, so a change of binding energy between faces includes that of their potentials, and spectra wouldn't show it as it stands. Members can differ in their site and coverage, and their own records have the known errors."], "members": [{"member": "Si(100)-(2×1), with one H on each dimer atom", "note": "4f7/2 of Ta in TaF5, bonded to 5 F and H; its own record has a doubt; its sort is unchecked against measurements. Its energy was slow to settle, probably as electrons drifted into a level that the hole pulls down, so every functional's value may include some or all of that transfer. Its values, but for PBEsol's, are from a second start, which stops sooner, with less transfer of electrons, and where a transfer is real the first may be the better.", "HSE06": 33.28, "PBEsol": 32.51}, {"member": "hydroxylated α-Al₂O₃(0001), with 15.3 bridging OH per nm²", "note": "4f7/2 of Ta in TaF5, bonded to 5 F, and to O of the surface; its own record has a doubt; its sort is unchecked against measurements. Its energy was slow to settle, probably as electrons drifted into a level that the hole pulls down, so every functional's value may include some or all of that transfer. Its values, but for PBEsol's, are from a second start, which stops sooner, with less transfer of electrons, and where a transfer is real the first may be the better.", "r²SCAN": 32.75, "HSE06": 32.97, "PBEsol": 32.0}, {"member": "hydroxylated monoclinic HfO₂(-111), with 2.3 terminal OH and 2.3 bridging OH per nm²", "note": "4f7/2 of Ta in TaF5, bonded to 5 F, and to 2 O of the surface; its own record has a doubt; its sort is unchecked against measurements", "r²SCAN": 32.81, "HSE06": 32.95, "PBEsol": 32.15}, {"member": "amorphous SiO₂ with 4.1 OH per nm²", "note": "4f7/2 of Ta in TaF5, bonded to 5 F, and to O of the surface; its sort is unchecked against measurements", "r²SCAN": 34.57, "HSE06": 34.74, "PBEsol": 33.85}, {"member": "α-cristobalite SiO₂(101) with 4.9 single silanols per nm²", "note": "4f7/2 of Ta in TaF5, bonded to 5 F, and to O of the surface; its own record has a doubt; its sort is unchecked against measurements. Its energy was slow to settle, probably as electrons drifted into a level that the hole pulls down, so every functional's value may include some or all of that transfer.", "r²SCAN": 34.66, "HSE06": 34.84, "PBEsol": 33.94}, {"member": "α-cristobalite SiO₂(101) with 2.4 OSiMe₃ and 2.4 OH per nm²", "note": "4f7/2 of Ta in TaF5, bonded to 5 F, and to O of the surface; its own record has a doubt; its sort is unchecked against measurements. Its energy was slow to settle, probably as electrons drifted into a level that the hole pulls down, so every functional's value may include some or all of that transfer.", "r²SCAN": 33.72, "HSE06": 33.95, "PBEsol": 33.05}]}, {"quantity": "F 1s binding energy from the clean face's vacuum level, in eV", "methods_and_checks": ["Plane-wave PAW DFT in VASP 6.6.1, as the difference of total energies with and without a core hole, corrected on a surface for the hole's periodic images. Each functional takes the same structure, which r²SCAN+rVV10 in our DFT code relaxed, mostly from a learned potential's proposal. Each element's binding energies are tied to one measured line, so the functionals' agreement on their size shows little, and it's their changes between members that test them. The runs have a frozen core, and on our test molecules r²SCAN's 2p shifts of Al, Si, P and S were on average 6 to 7% larger than all-electron PySCF's, by up to 0.6 eV, and some metals' were off by as large a share or more. A small shift whose initial- and final-state parts nearly cancel can be off by a larger one. A member with unlike atoms of an element gives the sort that its note names. Unless the quantity names an element, that atom can be of another element from one member to the next, as the one that binds comes first. Outside metals each face has its own zero, its vacuum level, so a change of binding energy between faces includes that of their potentials, and spectra wouldn't show it as it stands. Members can differ in their site and coverage, and their own records have the known errors."], "members": [{"member": "Si(100)-(2×1), with one H on each dimer atom", "note": "1s of F in TaF5, bonded to Ta; the mean of 4 at 690.60 and 1 at 691.46 in r²SCAN; its own record has a doubt; its sort is unchecked against measurements. At least one line's energy was slow to settle, probably as electrons drifted into a level that the hole pulls down, so every functional's value may include some or all of that transfer.", "r²SCAN": 690.78, "HSE06": 690.78, "PBEsol": 690.7}, {"member": "β-Si₃N₄(0001) with 6.0 NH₂ and 6.0 NH per nm²", "note": "1s of F in TaF5, bonded to Ta; its sort is unchecked against measurements", "r²SCAN": 689.63, "HSE06": 689.62, "PBEsol": 689.59}, {"member": "hydroxylated α-Al₂O₃(0001), with 15.3 bridging OH per nm²", "note": "1s of F in TaF5, bonded to Ta; its sort is unchecked against measurements", "r²SCAN": 690.22, "HSE06": 690.19, "PBEsol": 690.17}, {"member": "hydroxylated monoclinic HfO₂(-111), with 2.3 terminal OH and 2.3 bridging OH per nm²", "note": "1s of F in TaF5, bonded to Ta, and to Hf of the surface; the mean of 1 at 690.09 and 1 at 690.80 in r²SCAN; its own record has a doubt; its sort is unchecked against measurements", "r²SCAN": 690.44, "HSE06": 690.43, "PBEsol": 690.39}, {"member": "amorphous SiO₂ with 4.1 OH per nm²", "note": "1s of F in TaF5, bonded to Ta; the mean of 4 at 691.48 and 1 at 692.08 in r²SCAN; its sort is unchecked against measurements", "r²SCAN": 691.6, "HSE06": 691.61, "PBEsol": 691.55}, {"member": "α-cristobalite SiO₂(101) with 4.9 single silanols per nm²", "note": "1s of F in TaF5, bonded to Ta; the mean of 4 at 691.60 and 1 at 692.31 in r²SCAN; its sort is unchecked against measurements", "r²SCAN": 691.74, "HSE06": 691.74, "PBEsol": 691.68}, {"member": "α-cristobalite SiO₂(101) with 2.4 OSiMe₃ and 2.4 OH per nm²", "note": "1s of F in TaF5, bonded to Ta; the mean of 4 at 690.64 and 1 at 691.52 in r²SCAN; its sort is unchecked against measurements", "r²SCAN": 690.82, "HSE06": 690.8, "PBEsol": 690.74}], "agreement": {"margin": 0.1, "all methods": {"on_each_member's_sign": {"agree": 7, "disagree": 0}, "on_each_pair's_order": {"agree": 20, "disagree": 0, "too_close_to_tell": 1}}, "HSE06 against r²SCAN": {"on_each_member's_sign": {"agree": 7, "disagree": 0}, "on_each_pair's_order": {"agree": 20, "disagree": 0, "too_close_to_tell": 1}, "mean_difference": -0.00857, "mean_absolute_difference_as_percent_of_the_mean_size": 0.0, "mean_absolute_difference_in_changes_between_members_as_percent_of_their_mean_size": 1.8}, "PBEsol against r²SCAN": {"on_each_member's_sign": {"agree": 7, "disagree": 0}, "on_each_pair's_order": {"agree": 20, "disagree": 0, "too_close_to_tell": 1}, "mean_difference": -0.0586, "mean_absolute_difference_as_percent_of_the_mean_size": 0.0, "mean_absolute_difference_in_changes_between_members_as_percent_of_their_mean_size": 2.0}}}]}